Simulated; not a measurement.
{"material": "amorphous Si₆₈Al₂₁B₁₁ oxide", "nominal_atomic_percent": {"Al": 7.39, "B": 3.87, "O": 64.79, "Si": 23.94}, "how_its_cells_were_made": "The learned potential PET-MAD-S 1.6 cooled 6 melts of about 100 atoms (starting temperature 3900 to 4500 K) at 110 to 120 K/ps, with its pressure corrected to DFT's, to 45% of their starting temperature, and then to 300 K in a few ps. VASP, in r²SCAN+rVV10 without spin, then relaxed each glass's atoms and volume at 0 K. Springs kept the hot anions from pairing. So fast a quench leaves more disorder than a real glass has, and the composition may really crystallise or unmix.", "caution": "Some of these results are doubtful; see the notes after them.", "cells": 6, "density": {"method": "The volume that VASP's r²SCAN+rVV10 gave after the learned potential's quench.", "known_error": "It was 4% from the measured density (root mean square) in 45 oxide glasses and dense films.", "g_per_cm3": 2.27}, "thermal_conductivity": {"method": "Calculated by the harmonic theory of Allen and Feldman, in r²SCAN+rVV10 without spin, by our plane-wave PAW DFT code. That relaxed each cell's atoms again at its volume, to 0.003 eV/Å, and found its force constants by perturbation theory, at 500 eV and Γ. They were interpolated to 4×4×4 wavevectors, with the long-ranged forces of the Born charges. A mode's diffusivity sums its couplings to the others by the heat flux, and we gave that sum's delta function a Gaussian's standard deviation of 1.5 to 1.6 meV, which is four spacings of the lower half of the modes. The modes have Bose–Einstein statistics, and the structure is frozen at every temperature. Anharmonicity, the long free paths of sound waves, any electrons' heat and a film's interfaces are left out.", "known_error": "It usually reads low, and it failed its check on films. For about 55 bulk oxide glasses at room temperature, it gave a median 0.8 of the measured value, and 0.65 to 1.1 for eight in ten. About a quarter of those were measured as diffusivities, which we multiplied by our own heat capacities. For 19 oxide and nitride films the median was 0.8 too, but that range was 0.5 to 1.6, and it predicted the changes between one laboratory's films no better than assuming none. In–Zn and In–Ga–Zn oxides read 0.45 to 0.75, and no oxide of Hf or Zr could be checked. Other temperatures are nearly unchecked, and the cold values can be much lower still, as Si₃N₄'s was at 100 K.", "numerical_tests": "In tests on three to fourteen oxide cells each, other k-points, a higher cutoff or HSE06 moved the value at 300 K by under 2%. Twice the atoms moved Al₂O₃'s by 2%, and SiO₂'s by −1 ± 8%. VASP's force constants, with our own sum, agreed within 3% in two cells.", "at_300_k_w_per_m_k": 0.854, "its_standard_error_over_the_cells": 0.02, "by_cell_at_300_k_w_per_m_k": {"1": 0.862, "2": 0.894, "3": 0.897, "4": 0.816, "5": 0.801, "6": 0.855}, "thermal_diffusivity_at_300_k_mm2_per_s": 0.495, "by_temperature_w_per_m_k": {"100 K": 0.418, "150 K": 0.585, "200 K": 0.703, "250 K": 0.789, "300 K": 0.854, "400 K": 0.943, "500 K": 0.998, "600 K": 1.03}}, "minimum_thermal_conductivity": {"method": "Cahill and Pohl's formula, for comparison, with the speeds of sound from Voigt's averages of VASP's r²SCAN+rVV10 elastic constants. For those a learned potential proposed how the ions follow a strain.", "known_error": "For about 75 oxides and nitrides, the value at 300 K was a median 1.0 times the measured one, and 0.7 to 1.6 for eight in ten. Such cells' Young's moduli average about a fifth under the measured ones, so the speeds are probably a tenth low.", "longitudinal_and_transverse_speeds_km_per_s": [5.61, 3.43], "at_300_k_w_per_m_k": 1.0, "at_high_temperature_w_per_m_k": 1.2}, "thermodynamics": {"method": "Our harmonic sums over the same r²SCAN+rVV10 modes of our DFT code, at constant volume.", "known_error": "They weren't checked against measurements. They leave out anharmonicity, expansion, the glass transition and the configurational entropy.", "heat_capacity_j_per_g_k": {"100 K": 0.269, "150 K": 0.423, "200 K": 0.555, "250 K": 0.665, "300 K": 0.758, "400 K": 0.9, "500 K": 0.998, "600 K": 1.06}, "vibrational_entropy_at_300_k_j_per_k_and_mole_of_atoms": 14.0, "zero_point_energy_mev_per_atom": 105.0}, "vibrations": {"method": "Our sums over the same harmonic r²SCAN+rVV10 modes and Allen–Feldman diffusivities of our DFT code, with the cells pooled. A participation ratio is 1 where all atoms share a mode's energy equally.", "known_error": "They weren't checked against measurements. In four cells of various glasses, VASP's wavenumbers agreed within about 5 cm⁻¹ (root mean square). So small a cell describes the lowest band poorly, and overstates a localised mode's participation ratio.", "columns": ["per cent of the modes", "their mean diffusivity in mm²/s", "per cent of the conductivity at 300 K", "their mean participation ratio at Γ", "per cent of the infrared intensity at Γ, by the Born charges of every cell"], "by_wavenumber_per_cm": {"0 to 100": [5.8, 0.89, 17.3, 0.48, 0.1], "100 to 200": [11.7, 0.712, 27.1, 0.49, 0.4], "200 to 300": [12.0, 0.56, 20.3, 0.46, 1.4], "300 to 400": [12.9, 0.441, 15.4, 0.46, 4.7], "400 to 500": [10.9, 0.33, 8.5, 0.44, 8.6], "500 to 600": [6.4, 0.272, 3.4, 0.35, 4.0], "600 to 700": [6.2, 0.308, 3.1, 0.3, 4.5], "700 to 800": [6.8, 0.272, 2.4, 0.3, 6.7], "800 to 900": [6.1, 0.154, 1.0, 0.2, 7.7], "900 to 1000": [3.3, 0.044, 0.1, 0.08, 6.9], "1000 to 1100": [7.2, 0.153, 0.6, 0.16, 26.9], "1100 to 1200": [6.5, 0.253, 0.7, 0.18, 16.3], "1200 to 1300": [2.3, 0.166, 0.1, 0.07, 3.8], "1300 to 1400": [1.0, 0.082, 0.0, 0.04, 3.5], "1400 to 1500": [0.7, 0.114, 0.0, 0.03, 3.2], "1500 to 1600": [0.2, 0.071, 0.0, 0.02, 1.1], "2000 to 2100": [0.1, 0.015, 0.0, 0.02, 0.3]}}, "dielectric_response": {"method": "Perturbation theory in r²SCAN+rVV10 by our DFT code, on a shifted 2×2×2 mesh, with the ions' part from the harmonic modes at Γ. One soft mode can dominate that part in a cell, so these are medians over every cell.", "known_error": "These weren't themselves checked against measurements. In 356 oxide cells both constants were a median 2% above those of a method in VASP, whose static constant erred by about 25% against measured oxides. That one was 1.6 to 1.8 times too high for five of nine films with much La or Zr, and only 0.4 to 0.6 of the four highest measured constants, those of Nb₂O₅, SrTa₂O₆, LaLuO₃ and a bismuth borate.", "electronic_dielectric_constant": 2.21, "static_dielectric_constant": 4.23, "mean_born_charges_e": {"Al": 2.68, "B": 2.23, "O": -1.61, "Si": 3.18}}, "notes_on_the_results": {"caution": ["In these cells, as last relaxed in r²SCAN+rVV10 by our DFT code, boron has only two neighbours within 2 Å at 1 of 23 sites. The learned potential's fast quench often leaves such atoms, which a real glass needn't have. In r²SCAN+rVV10, cells with them typically have a harmonic mode at 1,800 to 2,100 cm⁻¹, which cells without them lack."]}, "run_times": ["r²SCAN+rVV10 relaxation, perturbation theory with a field and Allen–Feldman sums in our DFT code, 6 runs (97 to 102 atoms): 376 to 490 s each on 16 vCPUs (AMD EPYC)."]}